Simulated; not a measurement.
{"formula": "Y2Ni2Zn", "space_group": "C2/c", "property": "Bader charges", "method": {"name": "r²SCAN, with Bader's analysis of the density", "program": "our DFT code", "known_error": "In our tests on over 100 crystals, our DFT code's and VASP's mean charges of an element differed by 0.01 e in the median, and by about 0.3 e at most, in perchlorates, where our DFT code's match a calculation with all the electrons."}, "notes": ["A Bader charge is not an oxidation state: in a salt it's usually smaller, and in an alloy it also counts how the atoms share the space.", "Our own script averages the atoms' charges, and gives any maximum of the density on a bond between two like atoms of a non-metal or metalloid to those atoms.", "Electrons between the atoms, as in an electride, count as an atom's unless the density has a maximum there."], "caution": "The crystal's structure or ground state is in some doubt; see the notes after the results.", "structure": {"cell": {"a": 9.322, "b": 5.325, "c": 7.655, "beta": 104.87}, "sites": [["Y", "8f", 0.1466, 0.1528, 0.1464], ["Ni", "8f", 0.1392, 0.358, 0.5039], ["Zn", "4e", 0, 0.6464, 0.25]], "relaxed_in": "r²SCAN", "starting_structure": "a calculated one from the Alexandria database"}, "values": {"mean_charges_e": {"Y": 1.51, "Ni": -1.17, "Zn": -0.68}, "mean_basin_volumes_Å3": {"Y": 16.3, "Ni": 19.7, "Zn": 19.9}}, "ground_state": {"method": "r²SCAN", "program": "our DFT code", "energy_above_hull_meV_per_atom": 8, "magnetic_order": "none"}, "notes_on_the_results": {"notes": ["The remaining notes are on the crystal's structure and ground state.", "The crystal lies 8 meV per atom above another structure of this formula, one built by analogy with a form of Tb₂Ni₂Zn, in space group Immm."]}, "run_times": {"this_property": ["Our DFT code, r²SCAN single point with Bader charges (10 atoms, 480 k-points): 20 s on 16 vCPUs (Intel Xeon)."]}}